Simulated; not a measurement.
{"formula": "BaMg2PdGa", "space_group": "P4/mmm", "property": "optical response and colour of a metal", "method": {"name": "r²SCAN", "program": "dft", "known_error": "In our tests on 21 metals, its reflectance near 633 nm missed the measured one by 4 percentage points in the median, but by 19 to 28 in copper, TiN and AuAl₂, and in an earlier test by 38 in VN."}, "notes": ["The spectrum is that of independent particles, without local fields or spin–orbit coupling. The free electrons' damping isn't calculated, but taken as 0.1 eV. The transitions between bands are smeared by 0.1 eV, and their lifetimes, which would smooth peaks and dips, are left out.", "A reflectance is a flat surface's at normal incidence, and the colour is that of its mirror reflection in daylight. They and ε are means over polarisations. The film is free-standing and has that mean ε, and the sunlight is AM1.5G. The sphere is far smaller than the wavelength, and a value for a range is a mean over photon energy. The dip is the lowest clear local minimum from 390 to 750 nm, and its place is only rough.", "These are the figures of the magnetic order that is given, and can change much with that order. The plasma energy and colour can be far off if the moments are false.", "The lowest plasmon is taken as the first energy at which ε₁ rises through zero with an ε₂ under 2, or under 5 if that zero is sharp. The strongest peak of energy loss can lie far higher. Over 8 eV ε₁ often grazes zero, so the plasmon can be many eV wide, and another zero could have counted. Its energy hasn't been tested against measurement.", "The remaining notes are on the crystal's structure and ground state.", "r²SCAN can give a metal moments that are too large, or that the real one lacks, and can choose the wrong order."], "structure": {"cell": {"a": 5.104, "c": 4.916}, "sites": [["Ba", "1a", 0, 0, 0], ["Mg", "2e", 0, 0.5, 0.5], ["Pd", "1d", 0.5, 0.5, 0.5], ["Ga", "1c", 0.5, 0.5, 0]], "relaxed_in": "r²SCAN", "starting_structure": "a calculated one from the Alexandria database"}, "values": {"unscreened_plasma_energy_of_free_electrons_eV": 2.86, "least_unscreened_plasma_energy_over_polarisations_eV": 2.73, "polarisation_of_plasmon_and_onset": "along c", "lowest_plasmon_eV": 10.29, "interband_onset_eV": null, "reflectance_percent": {"450 nm": 56, "550 nm": 53, "633 nm": 47, "650 nm": 46}, "permittivity_at_633_nm": {"ε1": 11, "ε2": 18}, "dip_in_reflectance": {"wavelength_nm": 740, "reflectance_percent": 41}, "interband_ε2": {"0.5 eV": 18, "0.75 eV": 18, "1 eV": 19, "1.25 eV": 15, "1.5 eV": 14, "2 eV": 19, "3 eV": 12, "5 eV": 3.8}, "colour_CIELAB": {"L*": 77, "a*": -3, "b*": -4, "C*": 5}, "sunlight_absorbed_by_an_opaque_piece_percent": 51, "daylight_through_a_10_nm_film_percent": 20, "width_of_hyperbolic_range_eV": 0.0, "absorption_of_a_small_sphere_in_water_um2_per_um3": {"400 to 700 nm": 15, "700 to 1350 nm": 6.5}, "mean_interband_ε2_from_800_to_2500_nm": 17}, "ground_state": {"method": "r²SCAN", "program": "dft", "energy_above_hull_meV_per_atom": 99, "magnetic_order": "ferromagnetic"}, "notes_on_the_results": {"notes": ["The free electrons' plasma energy is 2.86 eV (2.7 across c and 3.1 along c). The plasmon is given for light polarised along c, where the crystal conducts best. That polarisation's ε₁ first rises through zero at 0.62 eV, but with an ε₂ of 28 that is too damped to count as a plasmon. The lowest zero that is sharp, or has little loss, is the plasmon at 10.29 eV.", "Up to 8 eV, the mean ε₂ of the transitions between bands has a local peak of 23 at 2.3 eV. For light polarised along c, the ε₂ of the transitions between bands is already over 1 at 0.3 eV, the lowest energy that is looked at, so no onset is given. A clear window, in which it stays under 1 just above the plasmon, is looked for only where the plasmon lies under 5 eV.", "At 633 nm, depending on the polarisation, it reflects 46% across c and 50% along c, a contrast of 4 points.", "The absorption of a small sphere of it in water has no strong, clear peak between 0.5 and 5 eV, but rises to 133 μm² per μm³ by 5 eV. The sphere's plasmon needs ε₁ near −3.5 and a small ε₂.", "From 0.96 eV to 1.12 eV, ε₁ is negative for one polarisation and positive for another, and that is the widest of several such stretches. But to count as hyperbolic it has to be larger in size than ε₂ in both, and no such range is 0.05 eV wide. Within that stretch it comes nearest at 1.04 eV, where ε is 5.4 + 17i across c and −1.2 + 24i along c."]}, "run_times": {"this_property": ["r²SCAN single point with independent-particle optics (5 atoms, 686 k-points, 78 bands, k·p interpolation between the k-points, spin-polarised): 79 s on 4 vCPUs (AMD EPYC)."]}}